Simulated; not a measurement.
{"formula": "Sc5CAs2", "space_group": "Pbam", "property": "orbital make-up of the electronic states", "method": {"name": "r²SCAN, with Löwdin's projections of the states", "program": "our DFT code", "known_error": "In our tests on 61 crystals, our DFT code and VASP agreed within 0.05 eV on a centre and 1 point on a share nine times in ten, but another choice of orbitals often changes a share by 10 to 60% of itself, and typically moves a centre by 0.1 eV, or by 0.3 for an early metal's d and 0.7 for a metal's p."}, "notes": ["Our DFT code projects the states on free atoms' orbitals, made orthogonal by Löwdin's method, and our own script averages over energy, so counts and shares are approximate.", "A shell's centre is the mean energy of the middle 80% of its filled states, over all its element's atoms, and its marks are the means around their 10% and 90% points. Its count includes its share of the bonds, so a formally empty shell has one too.", "Energies are from the Fermi level, and states are counted down to −17 eV. A shell may have gaps between its marks, so its centre is a mean and needn't be a level. Weight in a distant band can pull a mark far out, and the centre too.", "Densities of states are of both spins, and are converged to about 5%, except beside narrow peaks and in dips. Those at the Fermi level are averaged over about 0.1 eV, so beside a steep edge they take in its tail.", "The rest of the states lies in shells that aren't named, such as most elements' outer s, or in no orbital, as between the atoms. Most metals' empty p shells aren't projected on, so their neighbours' counts and shares take in part of that weight.", "The d shell of Sc is wide enough to take in part of the neighbours' states, so its weight in the filled states and at the Fermi level can be too high."], "structure": {"cell": {"a": 7.336, "b": 10.535, "c": 3.744}, "sites": [["Sc", "2a", 0, 0, 0], ["Sc", "4g", 0.126, 0.3081, 0], ["Sc", "4h", 0.1784, 0.5608, 0.5], ["C", "2c", 0, 0.5, 0], ["As", "4h", 0.0863, 0.8253, 0.5]], "relaxed_in": "r²SCAN", "starting_structure": "a calculated one from the Alexandria database"}, "values": {"filled_shells": {"Sc 3d": {"electrons_per_atom": 1.9, "centre_eV": -2.02, "lower_mark_eV": null, "upper_mark_eV": -0.2}, "C 2p": {"electrons_per_atom": 3.4, "centre_eV": -2.66, "lower_mark_eV": -3.9, "upper_mark_eV": -2.2}, "As 4s": {"electrons_per_atom": 1.5, "centre_eV": -11.7, "lower_mark_eV": -12.2, "upper_mark_eV": -10.6}, "As 4p": {"electrons_per_atom": 4.1, "centre_eV": -3.7, "lower_mark_eV": -5.1, "upper_mark_eV": -2.4}}, "states_at_the_fermi_level_per_eV_per_atom": 0.57, "mean_states_per_eV_per_atom_in_ranges_from_the_fermi_level": {"−1.5 to 0 eV": 0.42, "−0.3 to 0 eV": 0.65, "0 to 0.3 eV": 0.72, "0 to 1.5 eV": 0.74}, "shares_at_the_fermi_level_percent": {"Sc 3d": 84, "C 2p": 2, "As 4p": 2, "the rest": 12}, "states_at_the_fermi_level_per_eV_per_atom_of_its_element": {"Sc 3d": 0.77, "C 2p": 0.093, "As 4s": 0.005, "As 4p": 0.04}}, "ground_state": {"method": "r²SCAN", "program": "our DFT code", "energy_above_hull_meV_per_atom": 25, "magnetic_order": "none"}, "notes_on_the_results": {"notes": ["Part of Sc 3d lies far down, among the s bands, which pull its lower mark down to −6.5 eV, so that isn't given as a value.", "Within 1.5 eV of the Fermi level the density of states, per eV and atom and averaged over about 0.1 eV, is highest (1.07) at −0.35 eV. It stays above half of that from −0.68 to −0.12 eV. Within 1.5 eV of the Fermi level it is lowest (0.006) at −1.30 eV."]}, "run_times": {"this_property": ["Our DFT code, r²SCAN single point with density of states (16 atoms, 200 k-points, 1,134-point k-mesh for the density of states): 42 s on 16 vCPUs (AMD EPYC)."]}}